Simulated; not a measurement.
{"formula": "Pd3Ag2Sb2", "space_group": "R-3m", "property": "optical response and colour of a metal", "method": {"name": "r²SCAN", "program": "dft", "known_error": "In our tests on 21 metals, its reflectance near 633 nm missed the measured one by 4 percentage points in the median, but by 19 to 28 in copper, TiN and AuAl₂, and in an earlier test by 38 in VN."}, "notes": ["The spectrum is that of independent particles, without local fields or spin–orbit coupling. The free electrons' damping isn't calculated, but taken as 0.1 eV. The transitions between bands are smeared by 0.1 eV, and their lifetimes, which would smooth peaks and dips, are left out.", "A reflectance is a flat surface's at normal incidence, and the colour is that of its mirror reflection in daylight. They and ε are means over polarisations. The film is free-standing and has that mean ε, and the sunlight is AM1.5G. The sphere is far smaller than the wavelength, and a value for a range is a mean over photon energy.", "r²SCAN puts the filled d bands of Ag too high, so any transitions from them begin too low, in a true metal by some tenths of an eV.", "The lowest plasmon is taken as the first energy at which ε₁ rises through zero with an ε₂ under 2, or under 5 if that zero is sharp. The strongest peak of energy loss can lie far higher. Over 8 eV ε₁ often grazes zero, so the plasmon can be many eV wide, and another zero could have counted. Its energy hasn't been tested against measurement."], "structure": {"cell": {"a": 4.594, "c": 20.971}, "sites": [["Pd", "3a", 0, 0, 0], ["Pd", "6c", 0, 0, 0.2735], ["Ag", "6c", 0, 0, 0.1383], ["Sb", "6c", 0, 0, 0.404]], "relaxed_in": "r²SCAN", "starting_structure": "a calculated one from the Alexandria database"}, "values": {"unscreened_plasma_energy_of_free_electrons_eV": 5.32, "least_unscreened_plasma_energy_over_polarisations_eV": 2.55, "polarisation_of_plasmon_and_onset": "across c", "lowest_plasmon_eV": 12.46, "interband_onset_eV": null, "reflectance_percent": {"450 nm": 45, "550 nm": 55, "633 nm": 61, "650 nm": 61}, "permittivity_at_633_nm": {"ε1": -5.5, "ε2": 18}, "interband_ε2": {"0.5 eV": 30, "0.75 eV": 31, "1 eV": 27, "1.25 eV": 21, "1.5 eV": 24, "2 eV": 17, "3 eV": 12, "5 eV": 7.8}, "plasmonic_quality_−ε1/ε2_at_633_nm": 0.31, "colour_CIELAB": {"L*": 79, "a*": 1, "b*": 9, "C*": 9}, "sunlight_absorbed_by_an_opaque_piece_percent": 40, "daylight_through_a_10_nm_film_percent": 30, "width_of_hyperbolic_range_eV": 0.0, "absorption_of_a_small_sphere_in_water_um2_per_um3": {"400 to 700 nm": 19, "700 to 1350 nm": 4.4}, "mean_interband_ε2_from_800_to_2500_nm": 27}, "ground_state": {"method": "r²SCAN", "program": "dft", "energy_above_hull_meV_per_atom": 56, "magnetic_order": "none"}, "notes_on_the_results": {"notes": ["The free electrons' plasma energy is 5.32 eV (6.3 across c and 2.5 along c). The plasmon is given for light polarised across c, where the crystal conducts best. With the transitions between bands, the lowest plasmon lies at 12.46 eV, where that polarisation's ε₁ rises through zero and ε₂, with the free electrons' part, is 1.7.", "Up to 8 eV, the mean ε₂ of the transitions between bands has a local peak of 32 at 0.6 eV. For light polarised across c, the ε₂ of the transitions between bands is already over 1 at 0.3 eV, the lowest energy that is looked at, so no onset is given. A clear window, in which it stays under 1 just above the plasmon, is looked for only where the plasmon lies under 5 eV.", "At 633 nm, by axis, ε is −8.9 + 15i across c and 1.5 + 23i along c. Depending on the polarisation, it reflects 63% across c and 55% along c, a contrast of 9 points by the unrounded values.", "The absorption of a small sphere of it in water has no strong, clear peak between 0.5 and 5 eV, but rises to 62 μm² per μm³ by 5 eV. The sphere's plasmon needs ε₁ near −3.5 and a small ε₂.", "From 0.43 eV to 2.05 eV, ε₁ is negative for one polarisation and positive for another, and that is the widest of several such stretches. But to count as hyperbolic it has to be larger in size than ε₂ in both, and no such range is 0.05 eV wide. Within that stretch it comes nearest at 1.20 eV, where ε is −23 + 27i across c and 18 + 19i along c."]}, "run_times": {"this_property": ["r²SCAN single point with independent-particle optics (7 atoms, 500 k-points, 115 bands, k·p interpolation between the k-points): 82 s on 4 vCPUs (AMD EPYC)."]}}